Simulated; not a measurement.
{"formula": "Cu2CdSiS4", "space_group": "Pmn2_1", "property": "core-level shift in X-ray photoemission", "of": {"line": "Cu 2p", "reference": "copper, in space group 225"}, "method": {"name": "r²SCAN without spin–orbit coupling, with a core electron taken out of one atom in a supercell of 32 atoms, and the valence electrons relaxed (ΔSCF). Our own script subtracts the reference crystal's result", "program": "VASP 6.6.1, with our DFT code and pydefect 0.10.1 for a charged supercell's images", "known_error": "In our tests on 31 lines of mostly covalent crystals with a gap and no oxygen or halogen, it missed the measured shifts by 0.3 eV on average, usually too high, and by about 0.9 in diamond, AlN and ZnS, while in ionic oxides most shifts were about 1 eV too high."}, "notes": ["The hole leaves the supercell charged. The screening part includes a correction of +0.36 eV for its periodic images, with the electrons' permittivity of 6.6 to 7.0 that our DFT code gives in r²SCAN.", "Counted from the valence band's top, as the known error's measurements of such crystals are too, a shift tells as much of that top as of the atom's charge. Counted from the Fermi level, as most spectra are, the line would lie higher by up to that top's real distance from the conduction band. The top is r²SCAN's, whose error differs between kinds of state, so a small shift between two crystals with unlike tops may be the functional's.", "A positive shift is a higher binding energy than the reference's. The initial-state part is from the level's depth in the ground state, and the screening part is positive where the hole is screened less well than in the reference. Satellites, vibrations and surfaces are left out.", "The level's depth is from the crystal's own cell, and the screening part from two runs of the supercell with the same settings, with the hole and without. There the hole's atom is a species of its own, and the others may have softer PAW files.", "The reference was calculated at its measured structure.", "The remaining notes are on the crystal's structure and ground state.", "r²SCAN puts Cu's and Ag's filled d levels too high, so such a compound's gap is typically 0.6 to 1.1 eV too narrow, and can close."], "structure": {"cell": {"a": 7.61, "b": 6.439, "c": 6.241}, "sites": [["Cu", "4b", 0.2485, 0.1752, 0], ["Cd", "2a", 0, 0.3469, 0.4969], ["Si", "2a", 0, 0.6809, 0.9934], ["S", "2a", 0, 0.3589, 0.9041], ["S", "2a", 0, 0.7086, 0.3359], ["S", "4b", 0.2238, 0.8405, 0.8653]], "relaxed_in": "r²SCAN", "starting_structure": "a calculated one from the Materials Project"}, "values": {"binding_energy_from_the_valence_band_top_eV": 932.32, "binding_energy_shift_eV": -0.38, "initial_state_part_eV": -1.54, "screening_part_eV": 1.15, "counted_from": "the valence band's top", "reference_counted_from": "the Fermi level"}, "ground_state": {"method": "r²SCAN", "program": "our DFT code", "energy_above_hull_meV_per_atom": 0, "magnetic_order": "none"}, "run_times": {"this_property": ["Our DFT code, r²SCAN DFPT permittivity and Born charges with their ground state (16 atoms, 72 k-points, 640-point k-mesh for the field's response in a reduced basis): 2.9 min on 16 vCPUs (AMD EPYC).", "pydefect, image-charge correction: 1 s on 4 vCPUs (AMD EPYC).", "Its runs, timed or not, include those on its reference."]}}